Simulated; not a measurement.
{"series": "Loss of a proton from Zr(IV) with n × malonate, at a net charge of 0", "what_changes": "the number of ligands, n", "about": "These values are gathered from the members' own records, and the series may have further members that aren't given here. A pair of members is compared in the methods that have both. The methods disagree on it if two put it in opposite orders, each by more than any stated margin, and it's otherwise too close to tell if one is within that margin. Signs are counted likewise. A percentage is null where the mean size is within the margin. Agreement between methods doesn't show that they're right.", "quantities": [{"quantity": "pKa, with 12 outer waters", "methods_and_checks": ["Single points in def2-TZVPD and SMD water, with any CCSD(T) in a local approximation (DLPNO) and near its basis limit, on B3LYP-D4's structures and vibrations of the lowest forms that a learned potential proposed, at 25 °C. Any CCSD(T) has ωB97M-V's outer waters. All methods share their arrangements, which scatter by about 6 kJ/mol a solute, so small differences between members may be chance. Against 183 pKa values of complexes and oxoacids that were measured, or follow from measured constants, ωB97M-V's values with 12 outer waters were 1.6 powers of ten off on average (26% of their mean size), with a mean error of −0.3. The other methods' average misses were: PBE0-D3(BJ) 2.2, r²SCAN-D4 2.6, CCSD(T) 2.1 (on 81). Between like-charged cases that differ only in the ion or the ligand, the 1548 changes were off by 55% of their measured mean size, and 90% of the 1221 of a power of ten or more had the right sign. Within one oxidation state, the 563 changes were off by 80% of their measured mean size, and 85% of the 362 of a power of ten or more had the right sign. The check of ωB97M-V, whose marks were 2 powers of ten, 50% and 85%, was missed. "], "members": [{"member": "n = 1", "note": "[Zr(C₃H₂O₄)(OH)₂(H₂O)₄] ⇌ [Zr(C₃H₂O₄)(OH)₃(H₂O)]⁻ + 2 H₂O + H⁺.", "ωB97M-V": 5.8, "PBE0-D3(BJ)": 1.4, "r²SCAN-D4": 4.1}, {"member": "n = 2", "note": "[Zr(C₃H₂O₄)₂(H₂O)₄] ⇌ [Zr(C₃H₂O₄)₂(OH)(H₂O)₂]⁻ + H₂O + H⁺.", "ωB97M-V": 2.5, "PBE0-D3(BJ)": -1.1, "r²SCAN-D4": 0.8}], "agreement": {"margin": 0.5, "all methods": {"on_each_member's_sign": {"agree": 1, "disagree": 1}, "on_each_pair's_order": {"agree": 1, "disagree": 0}}, "PBE0-D3(BJ) against ωB97M-V": {"on_each_member's_sign": {"agree": 1, "disagree": 1}, "on_each_pair's_order": {"agree": 1, "disagree": 0}, "mean_difference": -4.0, "mean_absolute_difference_as_percent_of_the_mean_size": 96.4, "mean_absolute_difference_in_changes_between_members_as_percent_of_their_mean_size": 24.2}, "r²SCAN-D4 against ωB97M-V": {"on_each_member's_sign": {"agree": 2, "disagree": 0}, "on_each_pair's_order": {"agree": 1, "disagree": 0}, "mean_difference": -1.7, "mean_absolute_difference_as_percent_of_the_mean_size": 41.0, "mean_absolute_difference_in_changes_between_members_as_percent_of_their_mean_size": 0.0}}}, {"quantity": "pKa, with no outer waters", "methods_and_checks": ["Single points in def2-TZVPD and SMD water, with any CCSD(T) in a local approximation (DLPNO) and near its basis limit, on B3LYP-D4's structures and vibrations of the lowest forms that a learned potential proposed, at 25 °C. Each species' form was chosen by ωB97M-V, allowing for outer waters, and so needn't be its lowest without them, or in another method. Against 184 pKa values of complexes and oxoacids that were measured, or follow from measured constants, ωB97M-V's values with no outer waters were 3.7 powers of ten off on average (61% of their mean size), with a mean error of −1.6. The other methods' average misses were: PBE0-D3(BJ) 3.7, r²SCAN-D4 3.6, LC-ωPBE-D3(BJ) 3.8, CCSD(T) 4.3 (on 98). Between like-charged cases that differ only in the ion or the ligand, the 1583 changes were off by 91% of their measured mean size, and 87% of the 1256 of a power of ten or more had the right sign. Within one oxidation state, the 564 changes were off by 118% of their measured mean size, and 85% of the 363 of a power of ten or more had the right sign. The check of ωB97M-V, whose marks were 2 powers of ten, 50% and 85%, was missed. "], "members": [{"member": "n = 1", "note": "[Zr(C₃H₂O₄)(OH)₂(H₂O)₃] ⇌ [Zr(C₃H₂O₄)(OH)₃(H₂O)]⁻ + H₂O + H⁺.", "ωB97M-V": 0.9, "PBE0-D3(BJ)": 2.6, "r²SCAN-D4": 2.4, "LC-ωPBE-D3(BJ)": 2.6, "CCSD(T)": 2.9}, {"member": "n = 2", "note": "[Zr(C₃H₂O₄)₂(H₂O)₄] ⇌ [Zr(C₃H₂O₄)₂(OH)(H₂O)₂]⁻ + H₂O + H⁺.", "ωB97M-V": -2.4, "PBE0-D3(BJ)": -0.9, "r²SCAN-D4": -1.0, "LC-ωPBE-D3(BJ)": -0.6}], "agreement": {"margin": 0.5, "all methods": {"on_each_member's_sign": {"agree": 2, "disagree": 0}, "on_each_pair's_order": {"agree": 1, "disagree": 0}}, "PBE0-D3(BJ) against ωB97M-V": {"on_each_member's_sign": {"agree": 2, "disagree": 0}, "on_each_pair's_order": {"agree": 1, "disagree": 0}, "mean_difference": 1.6, "mean_absolute_difference_as_percent_of_the_mean_size": 97.0, "mean_absolute_difference_in_changes_between_members_as_percent_of_their_mean_size": 6.1}, "r²SCAN-D4 against ωB97M-V": {"on_each_member's_sign": {"agree": 2, "disagree": 0}, "on_each_pair's_order": {"agree": 1, "disagree": 0}, "mean_difference": 1.45, "mean_absolute_difference_as_percent_of_the_mean_size": 87.9, "mean_absolute_difference_in_changes_between_members_as_percent_of_their_mean_size": 3.0}, "LC-ωPBE-D3(BJ) against ωB97M-V": {"on_each_member's_sign": {"agree": 2, "disagree": 0}, "on_each_pair's_order": {"agree": 1, "disagree": 0}, "mean_difference": 1.75, "mean_absolute_difference_as_percent_of_the_mean_size": 106.1, "mean_absolute_difference_in_changes_between_members_as_percent_of_their_mean_size": 3.0}}}]}